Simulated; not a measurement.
{"formula": "Ni3Fe2Sb(PO4)6", "space_group": "R3", "property": "magnetic moments under pressure", "method": {"name": "r²SCAN+U (U = 2.4 eV on Ni and 2.5 eV on Fe), from cells of slightly less and more volume with the shape and atoms relaxed, at 0 K", "program": "dft", "known_error": "In our tests of r²SCAN on three strongly magnetic metals, the net moment's fall with pressure was within 12% of the measured one in two of them, but three times too small in YFe₂, and in 29 crystals whose d ln m/d ln V was 1 or more, another meta-GGA found no magnetic order in half, and typically differed by a factor of two in the rest."}, "notes": ["The values leave out spin–orbit coupling.", "The remaining notes are on the crystal's structure and ground state.", "r²SCAN+U can choose the wrong magnetic order, or give one to a crystal that really has none."], "caution": "The crystal's structure or ground state is in some doubt; see the notes after the results.", "structure": {"cell": {"a": 8.589, "c": 20.149}, "sites": [["Ni", "3a", 0, 0, 0], ["Ni", "3a", 0, 0, 0.2119], ["Ni", "3a", 0, 0, 0.4966], ["Fe", "3a", 0, 0, 0.3548], ["Fe", "3a", 0, 0, 0.864], ["Sb", "3a", 0, 0, 0.7118], ["P", "9b", 0.0049, 0.7069, 0.1043], ["P", "9b", 0.0385, 0.367, 0.2695], ["O", "9b", -0.0024, 0.8265, 0.4267], ["O", "9b", 0.01, 0.1793, 0.2858], ["O", "9b", 0.0022, 0.7965, 0.1671], ["O", "9b", 0.0126, 0.2042, 0.6676], ["O", "9b", 0.0087, 0.8356, 0.7804], ["O", "9b", 0.1315, 0.6714, 0.7078], ["O", "9b", 0.1488, 0.4583, 0.2102], ["O", "9b", 0.1655, 0.4829, 0.5931]], "relaxed_in": "r²SCAN+U (U = 2.4 eV on Ni and 2.5 eV on Fe)", "starting_structure": "a calculated one from the Alexandria database"}, "values": {"log_moment_slope_with_log_volume": 0.3, "hydrostatic_bulk_modulus_GPa": 136}, "ground_state": {"method": "r²SCAN+U", "program": "dft", "energy_above_hull_meV_per_atom": 108, "magnetic_order": "ferrimagnetic", "kind_of_order_is_decided_in_this_method": false}, "notes_on_the_results": {"notes": ["With 2% less and more volume (steps of 0.02 in ln V), and the shape and atoms relaxed, in the same magnetic order, the pressure changes by +2.87 and −2.57 GPa, which is a bulk modulus of 136 GPa. Each 1% of volume changes a by 0.28% and c by 0.43%.", "The integral of the spin density's size, which is 0.43 μB per atom, changes by −0.59% when squeezed and by +0.61% when stretched, so d ln m/d ln V is 0.30. The net moment doesn't change.", "The remaining notes are on the crystal's structure and ground state.", "The magnetic order is undecided, since the lowest states are too close to rank with confidence.", "The ground state's Fermi level lies about 0.1 eV below a gap of about 1.1 eV, with 1 hole between them for every 36 atoms.", "The crystal comes out as a metal with its U, which suits insulators: a U favours moments, and an order of charges or orbitals that would open a gap can be missed."]}, "run_times": {"this_property": ["r²SCAN+U relaxation in a fixed cell, 5 runs (36 atoms, 6×6×6 k-mesh, spin-polarised): from 4.3 min (5 steps) to 9.3 min (8 steps) on 16 vCPUs (Intel Xeon), summing to 29 min."]}}